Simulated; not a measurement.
{"formula": "La2NiSn2", "space_group": "C2/m", "property": "Mössbauer parameters", "of": {"nucleus": "119Sn"}, "method": {"name": "r²SCAN", "program": "dft", "known_error": "In our tests its isomer shifts missed 27 measured ones by 0.12 mm/s on average, and its splittings were typically a quarter off, and too large for tin(II)."}, "notes": ["The parameters are for atoms at rest. Velocities are for the γ ray of 23.87 keV. The splitting has the sign of eQVzz, for the excited level's tabulated quadrupole moment Q of −132 mb (Stone, IAEA, INDC(NDS)-0833, 2021). A site's number counts its element's sites in the structure's order.", "The isomer shift is against CaSnO₃ or SnO₂, from the density at the nucleus by a straight line that is fitted to the measured shifts of 27 sites. How well it ranks similar crystals hasn't been tested.", "Spin–orbit coupling is left out, which can move the gradients at and beside Sn. In our tests it moved some heavy elements' by next to nothing, and Bi's in Bi₂Se₃ by over half."], "structure": {"cell": {"a": 11.703, "b": 4.461, "c": 11.912, "beta": 117.7}, "sites": [["La", "4i", 0.0915, 0, 0.3898], ["La", "4i", 0.298, 0, 0.8556], ["Ni", "4i", 0.4443, 0, 0.1983], ["Sn", "4i", 0.0488, 0, 0.9095], ["Sn", "4i", 0.3737, 0, 0.3782]], "relaxed_in": "r²SCAN", "starting_structure": "a calculated one from the Alexandria database"}, "values": {"sites": {"Sn1": {"isomer_shift_mm_per_s": 1.81, "quadrupole_splitting_mm_per_s": -1.06, "Vzz_1e21_V_per_m2": 12.8, "asymmetry": 0.1, "Vzz_axis": "towards a neighbouring Sn"}, "Sn2": {"isomer_shift_mm_per_s": 1.89, "quadrupole_splitting_mm_per_s": -1.52, "Vzz_1e21_V_per_m2": 18.1, "asymmetry": 0.29, "Vzz_axis": "at 74° to its shortest bond (to Ni)"}}, "mean_isomer_shift_mm_per_s": 1.85}, "ground_state": {"method": "r²SCAN", "program": "dft", "energy_above_hull_meV_per_atom": 31, "magnetic_order": "none"}, "notes_on_the_results": {"notes": ["By Löwdin's projections, Sn1's valence shell holds 1.37 s and 3.14 p electrons, of which the p orbital along the axis of Vzz holds 0.90 electrons, and the two across it 1.12 each on average; Sn2's valence shell holds 1.39 s and 3.09 p electrons, of which the p orbital along the axis of Vzz holds 0.86 electrons, and the two across it 1.11 each on average. These counts move charge from anions to cations, so they compare only between sites with like neighbours, and to about 0.03 electron. In our tests such counts followed large changes of a gradient, but not always those of about 10%. In a few test crystals an s electron was worth about +3.6 mm/s of shift, and a p electron −0.4."]}, "run_times": {"this_property": ["r²SCAN single point with electric field gradients, 2 runs (10 atoms): 29 s (810 k-points) and 50 s (1,512 k-points) on 16 vCPUs (AMD EPYC).", "r²SCAN single point (10 atoms, 400 k-points): 30 s on 16 vCPUs (AMD EPYC).", "Together these used 29 vCPU-minutes."]}}